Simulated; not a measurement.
{"what": "The least recoil energy that knocks HfS off a surface, as in sputtering and in the ion step of plasma atomic layer etching", "surface": "a rearranged form of bare monoclinic HfO₂(001), then modified (O replaced by S: 3 in the cell, or 2.8 per nm²)", "kick": "It's given to the group HfS, led by its Hf, with ligands that it shared with its neighbours, along the outward normal. All its atoms get the same velocity, whereas a real collision usually hits one. Of a recoil of the Hf alone, only 85% would be the motion of the group as a whole, so its threshold could be quite different.", "series": "Other records change the material, its ending, the modifier, its coverage, the kicked atoms or the angle.", "method": "Born–Oppenheimer molecular dynamics in plane-wave PAW DFT, with r²SCAN in VASP, a cutoff of 400 eV and no dipole correction. It has Γ alone, Gaussian smearing of 0.08 eV, whose free energy it follows, and the PAW files Hf_pv, O and S.", "search": "The kicked atoms are given one common velocity, and the rest start still, at 0 K. Velocity Verlet moves them on VASP's forces, with no thermostat and a time step that keeps each move under about 0.1 Å. As bonds stretch, the electrons are solved again from spin-polarised starts, and a lower state is taken. A trial near the threshold then goes back to about where that state became the lower. The energy that it still gains is added to the outward motion of the kicked atoms and their ligands. A trial ends once the leading atom has turned back, or has come clear, with whatever it carries, by 2.5 Å more than the covalent radii's sum and at least 4 Å, or by 0.8 Å less once it's over the whole slab and pulled by under 0.2 eV/Å. One that does neither in 1.6 ps or 700 steps, or that nears the slab's next image, counts as not leaving. One that is clear counts as leaving if it has energy to spare. That is its kinetic energy along the normal, less the binding that remains and the numerical drift of the total energy, of which a hot molecule, or one with atoms that weren't kicked, is charged only its rise's share. The binding comes from the slab and the fragment calculated apart, each neutral and as it stands. Kicks are tried until one that takes it off and one that doesn't lie within 6%. That assumes that a stronger kick never does less, which can fail where the atom runs into others or can take them with it. Where that seemed likely, a weaker kick was tried too.", "limits": "This is one site and one direction, and counts only the first flight. What leaves is taken to be neutral, and the electrons stay in their lowest state that was found. Their total spin is free to change, which a real flight may be too quick for, and would then cost more. There are no vibrations, which would spread the threshold, and no spin–orbit coupling, which would lower it for a heavy open-shell atom. It isn't the ion energy at which sputtering begins, since an ion passes on only part of its energy, and that has to be turned outwards.", "check_against_measurements": "Three thresholds in r²SCAN were checked against electron-beam damage. A threshold's largest part is the energy to free an atom, which was checked by 24 elements' cohesive energies, without zero-point or spin–orbit terms. In r²SCAN those are a mean of 0.36 eV (6%) off, and the differences between elements 0.51 eV (25%), of which 94% have the right sign. The three thresholds meet the marks that were set beforehand, and those differences miss theirs, of 20%. Neither check has a surface of this sort, so it's unchecked.", "slab": "Hf₃₂O₆₁S₃, over 106 Å². The slab was cut from the bulk crystal, with 4 trilayers, of which the lowest is held. Its back is bare and relaxed. All that, and any count in its name, describes the surface as it was first made. A further search with nothing added, on learned potentials and then in DFT, found a rearranged form, which is the start here. Its energy against the first, in eV a cell, is -0.35 in r²SCAN+rVV10, -0.07 in RPBE and -0.15 in rev-vdW-DF2. Back bonds broken: 2 Hf–O. New ones: 2 Hf–O. A real surface needn't have this form. The modified layer is the lowest, in r²SCAN+rVV10 in our DFT code, of those that learned potentials proposed after 4,777 trial structures. A plasma leaves a layer that is less ordered, and often thicker. Its lattice is r²SCAN+rVV10's, from our DFT code. Its free atoms were relaxed in r²SCAN in VASP, to a largest force of 0.03 eV/Å.", "threshold_in_r²SCAN": {"eV": 17.6, "between_eV": [17.39, 18.43], "found": "where the spare energy vanishes, by interpolation", "the_Hf_leaves_just_above_it_as": "HfOS", "note": "After a kick of 17.39 eV, HfOS comes clear, but too slowly along the normal to get away. It then still has 1.3 eV of sideways motion, and wasn't followed further, so it might bounce off, and a kick under this threshold remove it in the end."}, "the_kicked_atoms": {"about": "In r²SCAN, before the kick. Bonds are judged by distance, up to 1.25 times the covalent radii's sum, but none is counted between a compound's cations, and only one for an H on a non-metal. Bader's charges scatter by about 0.1 e between like atoms.", "kicked_mass_Da": 210.6, "depth_of_the_Hf_under_the_highest_atom_Å": 1.16, "bonds_to_the_rest_Å": {"Hf–O": [1.97, 2.06, 2.1, 2.19], "Hf–S": [2.93], "S–Hf": [2.44]}, "bonds_within_the_group_Å": {"Hf–S": [2.54]}, "Bader_charges_e": {"the_kicked_Hf": 2.5, "the_whole_group": 1.35, "mean_of_the_atoms_that_hold_it": {"Hf": 2.48, "O": -1.28, "S": -1.21}}, "the_slab's_gap_on_these_k_points_eV": 3.25}, "frozen_removal_energy": {"about": "The energy to take the kicked atoms far away with every atom frozen, theirs and the slab's, as single points on the r²SCAN structure. The slab and the free atoms are each neutral, and each the lowest that a few starting spins led to. The other methods start from r²SCAN's electronic states, and only rVV10 has long-range dispersion. Nothing relaxes, so it's more than a desorption energy.", "eV": {"r²SCAN": 19.49, "r²SCAN+rVV10": 19.97, "PBEsol": 19.01, "RPBE": 16.83, "HSE06": 19.53}, "the_methods": "agree that it costs energy", "spread_eV": 3.14, "spread_%_of_r²SCAN's": 16.1, "moments_in_r²SCAN_μB": {"free HfS": 0, "the slab that is left": 2.0}}, "trials_in_r²SCAN": [{"kick_eV": 17.39, "outcome": "HfOS comes clear, but would fall back", "after_fs": 444, "steps_calculated": 157, "highest_rise_of_the_group's_centre_Å": 5.27, "binding_that_remains_eV": 0.15, "spare_eV": -0.28, "drift_of_the_total_energy_%_of_the_kick": 3.4}, {"kick_eV": 18.43, "outcome": "HfOS leaves", "after_fs": 289, "steps_calculated": 106, "highest_rise_of_the_group's_centre_Å": 5.43, "kinetic_energy_along_the_normal_eV": 1.35, "binding_that_remains_eV": 0.2, "spare_eV": 0.93, "drift_of_the_total_energy_%_of_the_kick": 2.0}, {"kick_eV": 27.59, "outcome": "HfOS leaves", "after_fs": 139, "steps_calculated": 63, "highest_rise_of_the_group's_centre_Å": 5.17, "kinetic_energy_along_the_normal_eV": 10.96, "binding_that_remains_eV": 0.21, "spare_eV": 10.64, "drift_of_the_total_energy_%_of_the_kick": 0.5}], "the_slowest_flight_that_left": {"about": "In r²SCAN, after the kick of 18.43 eV. The rise, the kinetic energy and the pull are along the normal, for the centre of mass of the kicked atoms with any ligands that hung on them, less any that have broken away. Their moment is that within the PAW spheres, which hold only part of it.", "columns": ["fs", "rise_Å", "kinetic_energy_eV", "the_cell's_potential_energy_eV", "pull_back_eV_per_Å", "moment_μB"], "rows": [[14.19, 0.57, 16.14, 2.1, 6.15, 0.0], [26.15, 1.01, 13.43, 4.24, 5.94, 0.0], [41.77, 1.53, 10.63, 6.54, 4.9, 0.0], [59.04, 2.03, 8.4, 8.93, 3.83, 0.0], [77.04, 2.51, 6.73, 10.08, 3.56, 0.0], [101.03, 3.05, 4.51, 11.02, 4.13, 0.0], [128.03, 3.55, 3.05, 11.8, 3.21, 0.0], [161.03, 4.03, 2.0, 12.63, 0.86, 0.0], [201.88, 4.52, 1.34, 12.18, 0.52, 0.0], [247.37, 5.01, 1.16, 13.28, 0.37, 0.0]], "hardest_pull_eV_per_Å": 6.25, "at_a_rise_of_Å": 0.75, "as_HfOS_comes_clear": {"angle_from_the_normal_deg": 41, "kinetic_energy_of_its_sideways_motion_eV": 1.05, "kinetic_energy_of_its_rotation_and_vibration_eV": 0.32, "kinetic_energy_of_the_slab_eV": 2.88, "largest_move_of_an_atom_of_the_slab_Å": 0.96}}, "tests_of_the_method": {"The frozen removal energy in r²SCAN on a shifted 2×2 mesh": {"eV": 19.51, "difference_eV": 0.02, "difference_%": 0.1}}, "structure": {"about": "In Å, with atoms counted from 0.", "cell": [[10.179, 0.0, 0.0], [0.0, 10.368, 0.0], [0.0, 0.0, 24.3]], "symbols": ["O", "O", "O", "O", "O", "O", "O", "O", "Hf", "Hf", "Hf", "Hf", "Hf", "Hf", "Hf", "Hf", "O", "O", "O", "O", "O", "O", "O", "O", "O", "O", "O", "O", "O", "O", "O", "O", "Hf", "Hf", "Hf", "Hf", "Hf", "Hf", "Hf", "Hf", "O", "O", "O", "O", "O", "O", "O", "O", "O", "O", "O", "O", "O", "O", "O", "O", "Hf", "Hf", "Hf", "Hf", "Hf", "Hf", "Hf", "Hf", "O", "O", "O", "O", "O", "O", "O", "O", "O", "O", "O", "O", "O", "O", "O", "O", "Hf", "Hf", "Hf", "Hf", "Hf", "Hf", "Hf", "Hf", "O", "O", "O", "O", "O", "S", "S", "S"], "positions": [[4.043, 3.686, 2.0], [4.043, 8.87, 2.0], [9.132, 3.686, 2.0], [9.132, 8.87, 2.0], [1.29, 1.035, 2.263], [1.29, 6.219, 2.263], [6.38, 1.035, 2.263], [6.38, 6.219, 2.263], [2.806, 4.949, 2.895], [2.806, 10.134, 2.895], [7.896, 4.949, 2.895], [7.896, 10.134, 2.895], [0.106, 2.399, 3.099], [0.106, 7.583, 3.099], [5.196, 2.399, 3.099], [5.196, 7.583, 3.099], [1.55, 3.67, 3.667], [1.55, 8.854, 3.667], [6.64, 3.67, 3.667], [6.64, 8.854, 3.667], [3.633, 1.3, 3.998], [3.633, 6.484, 3.998], [8.723, 1.3, 3.998], [8.723, 6.484, 3.998], [3.91, 3.978, 4.616], [3.906, 9.16, 4.6], [9.008, 3.978, 4.589], [9.006, 9.155, 4.577], [0.88, 1.591, 4.974], [0.876, 6.776, 4.977], [5.966, 1.587, 4.967], [5.962, 6.778, 4.992], [2.455, 2.811, 5.469], [2.464, 7.985, 5.47], [7.556, 2.799, 5.449], [7.556, 7.996, 5.461], [4.736, 0.246, 5.815], [4.753, 5.425, 5.835], [9.845, 0.224, 5.803], [9.842, 5.422, 5.814], [1.232, 4.176, 6.308], [1.204, 9.308, 6.332], [6.308, 4.147, 6.3], [6.281, 9.324, 6.312], [3.191, 1.317, 6.707], [3.206, 6.496, 6.71], [8.285, 1.28, 6.665], [8.297, 6.486, 6.708], [3.586, 3.861, 7.251], [3.57, 9.045, 7.21], [8.694, 3.833, 7.168], [8.659, 9.011, 7.147], [0.464, 1.013, 7.621], [0.496, 6.227, 7.656], [5.561, 1.051, 7.613], [5.563, 6.192, 7.688], [2.051, 4.966, 8.104], [2.011, 10.108, 8.118], [7.138, 4.881, 8.1], [7.165, 10.167, 8.047], [4.327, 2.365, 8.481], [4.398, 7.631, 8.495], [9.467, 2.417, 8.469], [9.349, 7.53, 8.474], [0.888, 3.593, 8.978], [0.626, 8.939, 9.089], [5.914, 3.561, 9.001], [5.818, 9.02, 9.043], [2.818, 1.236, 9.306], [2.902, 6.424, 9.336], [7.902, 1.317, 9.228], [7.912, 6.333, 9.286], [3.231, 3.899, 10.044], [3.065, 9.043, 9.845], [8.314, 3.836, 9.826], [8.243, 9.032, 9.732], [5.174, 1.534, 10.311], [5.244, 6.945, 10.335], [0.162, 1.478, 10.259], [0.003, 6.72, 10.32], [1.625, 2.764, 10.842], [1.68, 7.729, 10.782], [6.891, 2.516, 10.64], [6.55, 8.433, 10.974], [3.823, 0.252, 11.016], [4.092, 5.5, 11.012], [9.567, -0.233, 10.838], [8.654, 5.588, 11.099], [0.778, 9.155, 11.782], [5.072, 9.381, 11.864], [2.652, 1.5, 11.953], [2.829, 6.588, 11.947], [7.752, 7.151, 11.879], [6.174, 4.403, 12.112], [10.446, 4.207, 12.262], [7.73, 0.569, 12.206]], "held_atoms": [0, 1, 2, 3, 4, 5, 6, 7, 8, 9, 10, 11, 12, 13, 14, 15, 16, 17, 18, 19, 20, 21, 22, 23], "kicked_atoms": [87, 94], "direction_of_the_kick": [0, 0, 1], "moves_of_over_0.2_Å_by_the_end_of_the_trial_at_18.43_eV": {"O 51": [0.08, 0.08, 0.18], "Hf 58": [0.18, 0.13, 0.26], "Hf 59": [0.09, 0.19, 0.07], "Hf 60": [0.25, 0.19, -0.01], "Hf 62": [0.06, 0.06, 0.25], "Hf 63": [0.18, 0.02, 0.2], "O 66": [0.0, 0.21, 0.22], "O 67": [-0.03, 0.07, 0.22], "O 68": [0.28, -0.05, -0.17], "O 70": [0.16, -0.13, 0.29], "O 71": [-0.12, 0.31, 0.14], "O 72": [0.09, -0.13, 0.19], "O 73": [0.29, -0.14, 0.38], "O 75": [0.08, 0.0, 0.43], "O 76": [0.2, 0.03, -0.02], "O 77": [0.07, -0.32, 0.09], "O 78": [0.18, -0.05, 0.12], "O 79": [0.33, -0.09, -0.03], "Hf 80": [0.52, -0.6, -0.29], "Hf 81": [0.06, 0.05, 0.19], "Hf 82": [0.03, 0.15, 0.32], "Hf 83": [0.11, -0.39, -0.26], "Hf 84": [0.68, -0.29, 0.12], "Hf 85": [-0.03, -0.14, 0.16], "Hf 86": [-0.1, 0.17, 0.31], "Hf 87": [-1.8, 0.36, 5.56], "O 88": [-0.19, -0.13, 0.24], "O 89": [0.69, -0.21, 0.15], "O 90": [0.45, -0.37, -0.09], "O 92": [-1.29, 0.44, 5.36], "S 93": [-0.43, -0.52, 0.68], "S 94": [-1.56, 2.11, 4.68], "S 95": [0.38, 0.57, 0.46]}}, "run_times": ["r²SCAN relaxation in VASP (96 atoms): 773 s on 16 vCPUs (AMD EPYC).", "single point in VASP (r²SCAN), 7 runs (93 to 96 atoms): 151 to 1,516 s each on 16 vCPUs (AMD EPYC, Intel Xeon).", "single points of a free atom or molecule in VASP, in several spin states (r²SCAN), 4 runs (2 to 3 atoms): 70 to 210 s each on 16 vCPUs (AMD EPYC, Intel Xeon).", "a leg of a r²SCAN trajectory in VASP, 9 runs (96 atoms): 680 to 4,882 s each on 16 vCPUs (AMD EPYC, Intel Xeon).", "single points in VASP (r²SCAN, r²SCAN+rVV10, PBEsol, RPBE), 2 runs (94 to 96 atoms): 283 to 846 s each on 16 vCPUs (AMD EPYC, Intel Xeon).", "single points of a free atom or molecule in VASP, in several spin states (r²SCAN, r²SCAN+rVV10, PBEsol, RPBE) (2 atoms): 182 s on 16 vCPUs (AMD EPYC).", "r²SCAN single point in VASP, with Bader's charges by critic2 (96 atoms): 149 s on 16 vCPUs (AMD EPYC).", "single points in VASP (r²SCAN, HSE06), 2 runs (94 to 96 atoms): 861 to 2,293 s each on 16 vCPUs (AMD EPYC).", "single points of a free atom or molecule in VASP, in several spin states (r²SCAN, HSE06) (2 atoms): 176 s on 16 vCPUs (Intel Xeon)."]}